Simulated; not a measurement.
{"formula": "Cs2H3AsSeO8", "space_group": "P-1", "property": "relaxed structure and formation energy", "method": {"name": "r²SCAN", "program": "dft", "known_error": "On oxides and halides in our tests, it missed measured formation enthalpies by 0.07 eV per atom and volumes by 1% on average. Its competing phases and elements may have used any of our builds. Put on one zero, their energies agreed within 0.13 meV per atom in nine of ten, but about one magnetic run in fifty ended in another state."}, "notes": ["A learned potential took the relaxation's first steps, and DFT finished it. No distortion of lower symmetry was looked for, except any that an order of spins or orbitals brings, so the crystal may be unstable against one.", "The hull is built from a list of measured and predicted phases of these elements, in the same method. Most of those were relaxed by a learned potential and then loosely by DFT, which in a few left the potential's cell as it was.", "The formation energy leaves out zero-point energy, which matters with so much hydrogen.", "A label such as Cs1 counts that element's sites, in the structure's order.", "Our list of phases has no other structure of this formula, so none was compared.", "The gap in r²SCAN is typically 20 to 30% too narrow, by our tests."], "structure": {"cell": {"a": 7.99, "b": 8.052, "c": 8.065, "alpha": 88.03, "beta": 88.88, "gamma": 79.35}, "sites": [["Cs", "2i", 0.1125, 0.2789, 0.6594], ["Cs", "2i", 0.3793, 0.2269, 0.1675], ["H", "1a", 0, 0, 0], ["H", "1h", 0.5, 0.5, 0.5], ["H", "2i", 0.231, 0.8794, 0.6186], ["H", "2i", 0.2633, 0.6163, 0.05], ["As", "2i", 0.1046, 0.7488, 0.8327], ["Se", "2i", 0.3827, 0.7514, 0.3313], ["O", "2i", -0.0014, 0.339, 0.3025], ["O", "2i", 0.0151, 0.1446, 0.017], ["O", "2i", 0.2244, 0.8877, 0.7429], ["O", "2i", 0.247, 0.9016, 0.421], ["O", "2i", 0.2546, 0.5937, 0.9295], ["O", "2i", 0.2818, 0.6139, 0.2506], ["O", "2i", 0.4899, 0.3527, 0.5186], ["O", "2i", 0.498, 0.1685, 0.8036]], "relaxed_in": "r²SCAN", "before_relaxation": {"source": "a calculated one from the Materials Project", "space_group": "P-1", "cell": {"a": 8.163, "b": 8.197, "c": 8.228, "alpha": 87.67, "beta": 89.44, "gamma": 78.46}, "sites": [["Cs", "2i", 0.1079, 0.2763, 0.6666], ["Cs", "2i", 0.382, 0.232, 0.1678], ["H", "1a", 0, 0, 0], ["H", "1h", 0.5, 0.5, 0.5], ["H", "2i", 0.2283, 0.8746, 0.604], ["H", "2i", 0.2636, 0.6207, 0.0421], ["As", "2i", 0.1024, 0.7497, 0.8233], ["Se", "2i", 0.3871, 0.7529, 0.3255], ["O", "2i", 0.0036, 0.3412, 0.3057], ["O", "2i", 0.0161, 0.1404, 0.0281], ["O", "2i", 0.2223, 0.8836, 0.7283], ["O", "2i", 0.2501, 0.9026, 0.4155], ["O", "2i", 0.2554, 0.5946, 0.9235], ["O", "2i", 0.2858, 0.6201, 0.2404], ["O", "2i", 0.4847, 0.3561, 0.5246], ["O", "2i", 0.494, 0.1644, 0.8052]]}}, "values": {"formation_energy_eV_per_atom": -1.345, "energy_above_hull_meV_per_atom": 4, "cohesive_energy_eV_per_atom": 3.78, "band_gap_eV": 4.86, "gap_is_direct": false, "least_direct_gap_eV": 4.91, "density_g_per_cm3": 3.59, "volume_Å3_per_atom": 16.99, "magnetic_order": "none", "dimensions_of_bonding": 3, "is_polar": false, "nearest_neighbours_Å": {"H–O": 1.0, "As–O": 1.63, "Se–O": 1.63, "Cs–O": 3.03}, "neighbours": {"Cs1 and Cs2": "10 O at 3.03 to 3.74 Å [more O from 4.40 Å]", "H1 and H2": "2 O at 1.20 to 1.21 Å (180° apart)", "H3 and H4": "1 O at 1.00 to 1.01 Å, facing 1 O at 1.60 to 1.63 Å (O–H···O 169°)", "As": "4 O at 1.63 to 1.74 Å [AsO₄ tetrahedron, angles 104 to 116°]", "Se": "4 O at 1.63 to 1.69 Å [SeO₄ tetrahedron]", "O1": "1 As at 1.63 Å and 3 Cs (1 at 3.03, 1 at 3.07 and 1 at 3.19 Å)", "O2": "1 H at 1.20 Å, 1 As at 1.69 Å and 2 Cs at 3.18 and 3.36 Å", "O3": "1 H at 1.01 Å, 1 As at 1.73 Å and 2 Cs at 3.16 and 3.22 Å", "O4": "1 H at 1.60 Å (bonded to another atom), 1 Se at 1.65 Å and 3 Cs (1 at 3.53, 1 at 3.57 and 1 at 3.63 Å)", "O5": "1 H at 1.00 Å, 1 As at 1.74 Å and 3 Cs (1 at 3.46, 1 at 3.56 and 1 at 3.74 Å)", "O6": "1 H at 1.63 Å (bonded to another atom), 1 Se at 1.64 Å and 2 Cs at 3.16 and 3.19 Å", "O7": "1 H at 1.21 Å, 1 Se at 1.69 Å and 2 Cs at 3.23 and 3.35 Å", "O8": "1 Se at 1.63 Å and 3 Cs (1 at 3.09, 1 at 3.15 and 1 at 3.27 Å)"}, "shortest_distances_of_other_pairs_Å": {"Cs–As": 3.83, "Cs–Se": 4.0}, "lowest_mixture_of_other_formulas": [{"formula": "CsH5As2O8", "space_group": "P2_1/c", "share_of_atoms": 0.533, "formation_energy_eV_per_atom": -1.315, "structure_is_by_analogy": true}, {"formula": "Cs3(HSeO4)(SeO4)", "space_group": "P2_1/m", "share_of_atoms": 0.467, "formation_energy_eV_per_atom": -1.389, "structure_is_from": "the Materials Project"}], "energy_above_that_mixture_meV_per_atom": 4}, "notes_on_the_results": {"notes": ["The formation energy is relative to bcc Cs, H₂ molecules, black As (not its usual form), trigonal Se and O₂ molecules.", "No moments survive from a start with parallel spins.", "The band gap is indirect, from the zone-boundary point k = (0, 0.5, 0) to Γ. The least direct gap lies at Γ. Here k is in the reciprocal axes of the conventional cell."]}, "run_times": {"relaxation_and_ground_state": ["The learned potential PET-MAD, first guess at the structure, which DFT may not use (30 atoms): 25 s on 4 vCPUs (AMD EPYC).", "r²SCAN single point, 2 runs (30 atoms): 19 s (90 k-points) and 28 s (3×3×3 k-mesh, spin-polarised) on 16 vCPUs (Intel Xeon).", "r²SCAN relaxation (30 atoms, 3×3×3 k-mesh, 9 steps): 23 s on 16 vCPUs (Intel Xeon).", "r²SCAN single point with band energies, 2 runs (30 atoms, 3×3×3 k-mesh): 10 s (bands at 29 k-points) and 58 s (bands at 107 k-points) on 16 vCPUs (Intel Xeon).", "Together these used 38 vCPU-minutes."]}}